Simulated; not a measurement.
{"material": "amorphous Ta₈₇Zr₁₃ oxide", "nominal_atomic_percent": {"O": 70.89, "Ta": 25.33, "Zr": 3.78}, "how_its_cells_were_made": "The learned potential PET-MAD-S 1.6 cooled 6 melts of about 102 atoms (starting temperature 4200 to 4400 K) at 91 to 97 K/ps, with its pressure corrected to DFT's, to 45% of their starting temperature, and then to 300 K in a few ps. VASP, in r²SCAN+rVV10 without spin, then relaxed each glass's atoms and volume at 0 K. Springs kept the hot anions from pairing. So fast a quench leaves more disorder than a real glass has, and the composition may really crystallise or unmix.", "cell": "Number 3 of 6. One cell's values scatter about the glass's.", "atoms_in_the_cell": {"O": 73, "Ta": 26, "Zr": 4}, "structure": {"method": "A learned potential's quench, last relaxed in r²SCAN+rVV10 by our DFT code.", "cubic_cell_side_angstrom": 11.27, "positions_angstrom": {"O": [[0.27, 9.16, 6.89], [6.71, 2.75, 2.75], [2.12, 1.75, 4.94], [10.32, 9.83, 2.03], [7.84, 6.23, 9.43], [0.51, 4.33, 7.95], [2.59, 10.41, 5.81], [9.89, 4.73, 10.27], [0.26, 1.03, 2.2], [6.7, 1.83, 7.13], [5.28, 5.87, 1.6], [3.7, 10.21, 0.39], [5.85, 6.99, 7.51], [7.42, 4.52, 7.65], [2.64, 1.16, 10.38], [6.38, 4.37, 10.86], [2.01, 10.85, 8.19], [3.46, 8.04, 2.0], [0.73, 5.33, 1.68], [2.0, 10.14, 2.86], [4.2, 0.74, 6.89], [0.78, 4.35, 4.94], [4.56, 9.68, 4.07], [11.07, 1.55, 9.24], [8.32, 8.35, 2.48], [8.28, 7.13, 5.86], [2.0, 7.07, 6.94], [6.16, 10.35, 6.95], [9.72, 9.95, 9.52], [4.62, 10.51, 9.2], [2.48, 2.42, 7.97], [7.48, 10.23, 3.91], [9.6, 3.3, 2.58], [0.7, 8.16, 1.48], [1.94, 2.89, 2.56], [8.29, 9.62, 0.28], [5.59, 0.71, 4.72], [9.36, 3.17, 8.33], [2.82, 8.66, 9.06], [3.68, 3.43, 0.3], [4.14, 8.82, 6.84], [7.84, 5.62, 2.66], [1.67, 3.89, 10.12], [10.86, 6.36, 6.32], [1.12, 9.94, 10.76], [2.84, 5.74, 0.56], [0.14, 10.8, 4.38], [4.86, 7.01, 10.25], [6.49, 7.53, 4.0], [9.18, 1.46, 5.07], [2.98, 4.61, 6.04], [6.87, 8.89, 9.29], [5.88, 8.9, 1.73], [5.79, 0.02, 1.97], [8.37, 0.63, 1.93], [7.45, 7.17, 0.36], [0.32, 0.93, 6.6], [4.29, 3.02, 3.92], [10.14, 7.82, 10.8], [1.39, 7.57, 3.8], [8.18, 4.01, 5.15], [3.53, 0.68, 2.64], [7.43, 0.45, 9.43], [0.13, 2.98, 0.34], [5.02, 1.94, 9.27], [2.88, 5.43, 3.28], [9.03, 9.68, 5.93], [9.09, 7.73, 8.13], [10.25, 0.18, 0.01], [9.23, 0.62, 7.51], [8.91, 2.28, 10.69], [4.15, 4.59, 9.29], [10.15, 8.22, 4.37]], "Ta": [[7.54, 6.38, 7.52], [5.93, 0.54, 8.32], [3.43, 2.89, 9.63], [2.19, 0.98, 6.84], [1.66, 0.76, 3.3], [10.69, 9.51, 0.15], [1.21, 5.29, 6.54], [8.31, 8.09, 10.22], [4.71, 5.32, 11.03], [2.24, 8.92, 7.26], [10.07, 0.09, 5.85], [9.4, 0.56, 9.5], [1.74, 3.95, 0.91], [7.51, 10.28, 1.94], [0.31, 9.07, 3.27], [10.09, 8.02, 6.55], [1.99, 6.8, 2.11], [11.06, 3.41, 9.58], [6.62, 7.05, 2.07], [2.77, 10.62, 10.08], [8.07, 3.92, 3.32], [5.25, 1.57, 3.19], [2.62, 3.92, 4.29], [4.14, 9.8, 2.19], [8.08, 8.5, 4.34], [4.67, 10.47, 5.78]], "Zr": [[8.05, 4.15, 9.76], [9.89, 1.8, 1.23], [5.02, 8.39, 8.79], [8.37, 2.65, 6.68]]}}, "density": {"method": "The volume that VASP's r²SCAN+rVV10 gave after the learned potential's quench.", "known_error": "It was 4% from the measured density (root mean square) in 45 oxide glasses and dense films.", "g_per_cm3": 7.24}, "thermal_conductivity": {"method": "Calculated by the harmonic theory of Allen and Feldman, in r²SCAN+rVV10 without spin, by our plane-wave PAW DFT code. That relaxed the cell's atoms again at its volume, to 0.003 eV/Å, and found its force constants by perturbation theory, at 500 eV and Γ. They were interpolated to 4×4×4 wavevectors, with the long-ranged forces of the Born charges. A mode's diffusivity sums its couplings to the others by the heat flux, and we gave that sum's delta function a Gaussian's standard deviation of 1.1 meV, which is four spacings of the lower half of the modes. The modes have Bose–Einstein statistics, and the structure is frozen at every temperature. Anharmonicity, the long free paths of sound waves, any electrons' heat and a film's interfaces are left out.", "known_error": "It usually reads low, and it failed its check on films. For about 55 bulk oxide glasses at room temperature, it gave a median 0.8 of the measured value, and 0.65 to 1.1 for eight in ten. About a quarter of those were measured as diffusivities, which we multiplied by our own heat capacities. For 19 oxide and nitride films the median was 0.8 too, but that range was 0.5 to 1.6, and it predicted the changes between one laboratory's films no better than assuming none. In–Zn and In–Ga–Zn oxides read 0.45 to 0.75, and no oxide of Hf or Zr could be checked. Other temperatures are nearly unchecked, and the cold values can be much lower still, as Si₃N₄'s was at 100 K.", "at_300_k_w_per_m_k": 0.697, "along_x_y_and_z_at_300_k_w_per_m_k": [0.668, 0.748, 0.673], "by_temperature_w_per_m_k": {"100 K": 0.351, "150 K": 0.477, "200 K": 0.572, "250 K": 0.643, "300 K": 0.697, "400 K": 0.767, "500 K": 0.809, "600 K": 0.835}}, "dielectric_response": {"method": "Perturbation theory in r²SCAN+rVV10 by our DFT code, on a shifted 2×2×2 mesh, with the ions' part from the harmonic modes at Γ. One soft mode can dominate that part in a cell.", "known_error": "These weren't themselves checked against measurements. In 356 oxide cells both constants were a median 2% above those of a method in VASP, whose static constant erred by about 25% against measured oxides. That one was 1.6 to 1.8 times too high for five of nine films with much La or Zr, and only 0.4 to 0.6 of the four highest measured constants, those of Nb₂O₅, SrTa₂O₆, LaLuO₃ and a bismuth borate.", "electronic_dielectric_constant": 4.26, "static_dielectric_constant": 18.5, "mean_born_charges_e": {"O": -2.47, "Ta": 6.1, "Zr": 5.44}}, "run_times": ["r²SCAN+rVV10 relaxation, perturbation theory with a field and Allen–Feldman sums in our DFT code (103 atoms): 628 s on 16 vCPUs (AMD EPYC)."]}